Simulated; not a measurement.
{"formula": "KHgSbTe3", "space_group": "Cmc2_1", "property": "electric field gradients and quadrupole couplings", "method": {"name": "r²SCAN+rVV10", "program": "dft", "known_error": "These runs use's own PAW data, which differ from the ground state's."}, "notes": ["The gradients are for atoms at rest. Vzz is the tensor's principal value of largest size. A coupling is the size of eQVzz/h, for the isotope's tabulated quadrupole moment Q (Stone, IAEA, INDC(NDS)-0833, 2021). A site's number counts its element's sites in the structure's order.", "Spin–orbit coupling is left out, which can move the gradients at and beside Hg, Sb and Te. In our tests it moved some heavy elements' by next to nothing, and Bi's in Bi₂Se₃ by over half.", "We haven't compared a gradient at Hg with measurement, so the known error doesn't cover it.", "The remaining notes are on the crystal's structure and ground state.", "Without spin–orbit coupling, a narrow gap in r²SCAN+rVV10 of a compound of Sb, Te, Hg or Tl can be too wide as well as too narrow."], "caution": "Some of these results are doubtful; see the notes after them.", "structure": {"cell": {"a": 4.489, "b": 15.147, "c": 11.757}, "sites": [["K", "4a", 0, 0.2466, 0], ["Hg", "4a", 0, 0.4489, 0.4916], ["Sb", "4a", 0, 0.0086, 0.7387], ["Te", "4a", 0, 0.0707, 0.5038], ["Te", "4a", 0, 0.356, 0.2871], ["Te", "4a", 0, 0.3672, 0.7064]], "relaxed_in": "r²SCAN+rVV10", "starting_structure": "a calculated one, made by putting other elements into a structure from the Materials Project or the Crystallography Open Database and relaxing it with the learned potential PET-OMat"}, "values": {"sites": {"K": {"Vzz_1e21_V_per_m2": -0.071, "asymmetry": 0.24, "isotope": "39K", "quadrupole_coupling_size_MHz": 0.104, "highest_NQR_line_MHz": 0.052}, "Hg": {"Vzz_1e21_V_per_m2": -11.9, "asymmetry": 0.84, "Vzz_axis": "at 22° to its shortest bond (to Te)", "isotope": "201Hg", "quadrupole_coupling_size_MHz": 111, "highest_NQR_line_MHz": 61.9}, "Sb": {"Vzz_1e21_V_per_m2": -1.33, "asymmetry": 0.2, "isotope": "121Sb", "quadrupole_coupling_size_MHz": 17.5, "highest_NQR_line_MHz": 5.2}, "Te1": {"Vzz_1e21_V_per_m2": 27.3, "asymmetry": 0.06}, "Te2": {"Vzz_1e21_V_per_m2": 14.8, "asymmetry": 0.87}, "Te3": {"Vzz_1e21_V_per_m2": 13.1, "asymmetry": 0.9}}}, "ground_state": {"method": "r²SCAN+rVV10", "program": "dft", "energy_above_hull_meV_per_atom": 0, "magnetic_order": "none"}, "notes_on_the_results": {"notes": ["Where the asymmetry is near 1, Vzz's sign and axis say little."]}, "run_times": {"this_property": ["r²SCAN+rVV10 single point with electric field gradients (12 atoms, 120 k-points): 53 s on 4 vCPUs (Intel Xeon)."]}}